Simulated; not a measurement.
{"defect": "a vacancy of As", "place": "5.1 Å into the InAs from interface 1, the upper cation-terminated (001) face of InAs under Al₂O₃", "stack": "Al₂O₃ on In-terminated InAs(001)", "series": ["the As vacancy in a stack of Al₂O₃ on In-terminated InAs(001), by its depth at interface 1, the upper cation-terminated (001) face of InAs under Al₂O₃"], "model": "The clean cell has 256 atoms and is 12.2 × 12.2 Å in the plane. It repeats 16 Å of InAs and 13 Å of amorphous Al₂O₃, with no vacuum. The cell is a periodic stack of 16 Å of InAs(001), at its own r²SCAN lattice in the plane, and 13 Å of amorphous Al₂O₃, of about 3.2 g/cm³. The channel's two faces have 34 In–O and 2 In–H bonds. The film has just enough oxygen to close every shell. The learned potentials NEP89 and PET-MAD melted the film and cooled it over about 140 ps, with restraints that kept the faces' chosen bonds, the layers and a small dipole, and kept it from crystallising. It was chosen from several such quenches for a clean gap and a weak field in the channel, in r²SCAN. r²SCAN made and undid 24 defects in it, to let it settle, and relaxed its atoms and its period. A real interface has many local structures, and this is only one model.", "method": "Plane-wave PAW DFT in our DFT code, with waves that fade out about a cutoff of 510 eV and end at 561, the one k-point (¼, ¼, ¼) and 0.01 eV of Gaussian smearing. The meta-GGA r²SCAN and the screened hybrid HSE06 each relaxed all the atoms, at a fixed lattice. The learned potential PET-MAD, which knows no charge, relaxed 66 starts near this site and proposed 34 forms. Rough neutral single points, and then the relaxed states' orbitals, suggested which charges could be stable with the Fermi level between about -0.2 and 1.2 eV on HSE06's scale below. No charge past ±4 was tried, nor past ±2 in a cell that differs from the clean one only by an O atom or an added H. r²SCAN relaxed the likeliest forms, and some that were built by rule, with the charge +3, +2, +1, 0, −1, −2, −3 or −4. In each charge that it held, it also relaxed any new form among the lowest two that another learned potential found from those forms and 32 or more distortions. That search had two rounds, whose starts and forms are counted together, repeats included. The second had more and other distortions, and handed up to twice as many forms to r²SCAN. HSE06 relaxed the lowest of them and further starts, with the charge +2, +1, 0, −1, −2, −3 or −4. Each charge's lowest state was then solved again, in every functional, with a free spin and a search for lower electronic states. A charge counts only if it stays at the defect. Its periodic images are removed by this study's own solution of Komsa and Pasquarello's model, with a Gaussian charge and a fitted dipole between layers of calculated permittivity, lined up at the far atoms. As a check, HSE06 relaxed each state again in a cell of twice the area, without that search. A layer's band edges are calculated apart, in the same functional on a k-mesh, and lined up by the potential at its inner atoms. They are the bulk material's, and lack a thin layer's confinement, though a monolayer's are those of the lone sheet. A crystal's have r²SCAN's shift from spin–orbit coupling, which nothing else has, and a glass's lie in the tails of its bands. No energy has vibrations or temperature.", "known_errors": "Against 10 measured levels of dangling bonds at Si and SiC under SiO₂, HSE06 was 0.58 eV off on average (28% of the gap). That failed our check, as it did no better between like cases than predicting no change. On Si its +1/0 levels were on average 0.31 eV too low (28%), and its 0/−1 levels 0.13 eV too high (12%). On SiC those of a C adatom over a second-layer C, which may not be the measured centre, were 2.01 eV too high (62%). Against 46 measured levels of main-group defects in bulk crystals, placed in the middle of such stacks' channels, HSE06 gave a value for 43, and was 0.13 eV off on average (7% of the gap). That missed our marks, but beat predicting no change between like cases. Against 24 measured levels of transition metals placed likewise, HSE06 was 0.18 eV off on average (13% of the gap). That passed our check. Against 9 measured levels in insulators, which are less surely assigned, HSE06 gave a value for 7, and was 0.54 eV off on average (8% of the insulator's calculated gap), mostly too low. That missed our marks, but beat predicting no change between like cases. Against 36 measured valence offsets at insulators, HSE06 was 0.73 eV off on average (36% of their size), mostly too low. That missed our marks, but beat predicting no change between like cases. HSE06's isotropic hyperfine couplings were a median of 22% from 9 measured ones. That missed our marks, but beat predicting no change between like cases. This stack's HSE06 barrier for holes from InAs into amorphous Al₂O₃, as a mean over its interfaces, is 0.59 eV (22%) under the median of 2 laboratories' measurements. This stack's HSE06 barrier for electrons from the valence edge of InAs into amorphous Al₂O₃, as a mean over its interfaces, is 0.10 eV (3%) under the median of 2 laboratories' measurements. A 4×4 k-mesh moved r²SCAN's formation energies of seven defects by up to 0.03 eV (about 1%) in a stack on Si that is 12 Å wide, and a Si vacancy's by 0.18 eV (about 5%) in one of 11 Å. The search for forms had one round unless the method says two, and it can miss a lower one, above all in a glass. After one round, a harder search put some charge over 0.1 eV lower in r²SCAN in 18 of 70 random defects, by 0.55 eV on average (19% of those formation energies) and up to 1.3. After two, a third round did so in 8 of 50 others, by 0.47 eV on average (23% of those formation energies) and up to 1.0. A state with fewer than two unpaired electrons had our DFT code's light search for lower electronic states, and its standard one lowered none of 180 such states. In 139 defects, VASP's r²SCAN levels on the same structures differed by 0.02 eV on average (0.8% of the first layer's HSE06 gap).", "notes": ["In HSE06's charge −3 a neighbouring In has moved into the vacant site and left its own, which makes another defect. So a level between such a charge and another joins two different defects.", "In charge +1 and 0 the atoms ended in different forms in HSE06 and r²SCAN, so part of their difference is one of structure.", "At a level outside the gap of InAs, one of the two charges would in time give its carrier to those bands. It stays at the defect here, since this thin cell's gap is wider or its own atoms hold it."], "conventions": "Edges, levels and orbitals count from each functional's own valence edge of InAs, where that layer comes nearest to the defect. A formation energy has the Fermi level there, and exchanges atoms with grey As. A solid element has its r²SCAN structure, with rVV10 for As, a dense k-mesh, and no spin unless it's Cr, Mn, Fe, Co or Ni. Atoms keep their numbers in the clean stack. The near atoms' places count from the defect's centre, with z across the layers. Each is at its periodic image nearest that, so a bond may cross the cell's edge. An IAO charge is an atom's charge in our DFT code's intrinsic atomic orbitals. A distortion includes any shift of whole layers against each other, which so small a cell can exaggerate.", "the_site_in_the_clean_stack_in_HSE06": {"atoms": [{"atom": "As62", "bonds_angstrom": ["In 2.641", "In 2.658", "In 2.660", "In 2.670"], "bond_angles_degrees": [106.0, 108.2, 110.2, 110.3, 110.4, 111.6], "iao_charge": -0.26}], "distances_between_its_neighbours_angstrom": [4.24, 4.32, 4.35, 4.37, 4.37, 4.38]}, "band_edges_eV": {"HSE06": {"InAs": {"valence": 0.0, "conduction": 0.25}, "amorphous Al₂O₃": {"valence": -2.36, "conduction": 3.08}}, "HISS": {"InAs": {"valence": 0.0, "conduction": 0.55}, "amorphous Al₂O₃": {"valence": -2.87, "conduction": 3.63}}, "TASK": {"InAs": {"valence": 0.0, "conduction": 0.57}, "amorphous Al₂O₃": {"valence": -1.89, "conduction": 4.23}}, "r²SCAN": {"InAs": {"valence": 0.0, "conduction": -0.02}, "amorphous Al₂O₃": {"valence": -1.76, "conduction": 2.61}}}, "lowest held charges as the Fermi level rises through the gap of InAs": {"HSE06": ["+1"], "HISS": ["+1"], "TASK": ["+1", "−1"], "r²SCAN": ["+1"]}, "charge_transition_levels": [{"charges": "+1/0", "eV": {"HSE06": 0.75, "HISS": 0.95, "TASK": 0.57, "r²SCAN": 0.51}, "against InAs": {"over the conduction edge": ["HSE06", "HISS", "r²SCAN"], "in the gap": ["TASK"]}, "in_HSE06": {"both_charges_can_be_the_lowest": false, "mass_weighted_distortion_angstrom_root_u": 8.9, "from the edges of InAs, eV": {"over_valence": 0.75, "under_conduction": -0.5}, "from the edges of amorphous Al₂O₃, eV": {"over_valence": 3.11, "under_conduction": 2.33}, "at the fixed atoms of charge +1": {"vertical_level_eV": 1.1, "relaxation_energy_eV": 0.35}, "at the fixed atoms of charge 0": {"vertical_level_eV": 0.31, "relaxation_energy_eV": 0.44}, "eV in a cell of twice the area": 0.82}}, {"charges": "+1/−1", "eV": {"HSE06": 0.65, "HISS": 0.86, "TASK": 0.54, "r²SCAN": 0.39}, "against InAs": {"over the conduction edge": ["HSE06", "HISS", "r²SCAN"], "in the gap": ["TASK"]}, "in_HSE06": {"both_charges_can_be_the_lowest": true, "mass_weighted_distortion_angstrom_root_u": 21.7, "note": "The two charges differ in their bonds, so the distortion and any relaxation energy include that rebonding, which may have a barrier.", "from the edges of InAs, eV": {"over_valence": 0.65, "under_conduction": -0.4}, "from the edges of amorphous Al₂O₃, eV": {"over_valence": 3.01, "under_conduction": 2.43}, "eV in a cell of twice the area": 0.68}}, {"charges": "0/−1", "eV": {"HSE06": 0.55, "HISS": 0.77, "TASK": 0.51, "r²SCAN": 0.28}, "against InAs": {"over the conduction edge": ["HSE06", "HISS", "r²SCAN"], "in the gap": ["TASK"]}, "in_HSE06": {"both_charges_can_be_the_lowest": false, "mass_weighted_distortion_angstrom_root_u": 18.4, "note": "The two charges differ in their bonds, so the distortion and any relaxation energy include that rebonding, which may have a barrier.", "from the edges of InAs, eV": {"over_valence": 0.55, "under_conduction": -0.31}, "from the edges of amorphous Al₂O₃, eV": {"over_valence": 2.91, "under_conduction": 2.53}, "at the fixed atoms of charge 0": {"vertical_level_eV": 1.03, "relaxation_energy_eV": 0.48}, "at the fixed atoms of charge −1": {"vertical_level_eV": 0.11, "relaxation_energy_eV": 0.44}, "eV in a cell of twice the area": 0.55}}, {"charges": "−1/−2", "eV": {"HSE06": 1.11, "HISS": 1.36, "TASK": 1.17, "r²SCAN": 0.86}, "against InAs": {"over the conduction edge": ["HSE06", "HISS", "TASK", "r²SCAN"]}, "in_HSE06": {"both_charges_can_be_the_lowest": false, "mass_weighted_distortion_angstrom_root_u": 4.2, "note": "The two charges differ in their bonds, so the distortion and any relaxation energy include that rebonding, which may have a barrier.", "from the edges of InAs, eV": {"over_valence": 1.11, "under_conduction": -0.87}, "from the edges of amorphous Al₂O₃, eV": {"over_valence": 3.47, "under_conduction": 1.97}, "at the fixed atoms of charge −1": {"vertical_level_eV": 1.24, "relaxation_energy_eV": 0.13}, "at the fixed atoms of charge −2": {"vertical_level_eV": 0.98, "relaxation_energy_eV": 0.14}, "eV in a cell of twice the area": 1.18}}, {"charges": "−1/−3", "eV": {"HSE06": 1.08, "HISS": 1.25, "TASK": 1.01, "r²SCAN": 0.85}, "against InAs": {"over the conduction edge": ["HSE06", "HISS", "TASK", "r²SCAN"]}, "in_HSE06": {"both_charges_can_be_the_lowest": true, "mass_weighted_distortion_angstrom_root_u": 22.4, "note": "The two charges differ in their bonds, so the distortion and any relaxation energy include that rebonding, which may have a barrier.", "from the edges of InAs, eV": {"over_valence": 1.08, "under_conduction": -0.84}, "from the edges of amorphous Al₂O₃, eV": {"over_valence": 3.44, "under_conduction": 2.0}, "eV in a cell of twice the area": 1.11}}, {"charges": "−2/−3", "eV": {"HSE06": 1.06, "HISS": 1.14, "TASK": 0.86, "r²SCAN": 0.84}, "against InAs": {"over the conduction edge": ["HSE06", "HISS", "TASK", "r²SCAN"]}, "in_HSE06": {"both_charges_can_be_the_lowest": false, "mass_weighted_distortion_angstrom_root_u": 20.7, "note": "The two charges differ in their bonds, so the distortion and any relaxation energy include that rebonding, which may have a barrier.", "from the edges of InAs, eV": {"over_valence": 1.06, "under_conduction": -0.81}, "from the edges of amorphous Al₂O₃, eV": {"over_valence": 3.41, "under_conduction": 2.02}, "at the fixed atoms of charge −2": {"vertical_level_eV": 1.34, "relaxation_energy_eV": 0.29}, "at the fixed atoms of charge −3": {"vertical_level_eV": 0.8, "relaxation_energy_eV": 0.25}, "eV in a cell of twice the area": 1.05}}], "U = E(q+1) + E(q−1) − 2E(q), in eV, by q": {"0": {"HSE06": -0.2, "HISS": -0.18, "TASK": -0.06, "r²SCAN": -0.22}, "−1": {"HSE06": 0.56, "HISS": 0.59, "TASK": 0.66, "r²SCAN": 0.58}, "−2": {"HSE06": -0.06, "HISS": -0.22, "TASK": -0.31, "r²SCAN": -0.03}}, "charge_states": [{"charge": "+1", "formation_energy_eV": {"HSE06": 2.24, "HISS": 2.54, "r²SCAN": 2.46}, "in_HSE06": {"net_spin_moment_mu_B": 0, "atoms": [{"atom": "In54", "bonds_angstrom": {"As61": 2.668, "As45": 2.696, "As46": 2.799, "In72": 3.184}, "bond_angles_degrees": [95.9, 97.1, 100.1, 102.9, 106.9, 149.5], "iao_charge": 0.14, "iao_charge_in_the_clean_stack": 0.26}, {"atom": "In72", "bonds_angstrom": {"As63": 2.697, "As80": 2.738, "As77": 2.764, "In54": 3.184}, "bond_angles_degrees": [99.5, 99.5, 102.2, 103.2, 103.6, 143.4], "iao_charge": 0.15, "iao_charge_in_the_clean_stack": 0.28}, {"atom": "In65", "bonds_angstrom": {"As73": 2.589, "As57": 2.592, "As78": 2.612}, "bond_angles_degrees": [112.2, 120.7, 122.8], "iao_charge": 0.39, "iao_charge_in_the_clean_stack": 0.28}, {"atom": "In51", "bonds_angstrom": {"As41": 2.567, "As59": 2.572, "As48": 2.573}, "bond_angles_degrees": [113.2, 119.7, 120.1], "iao_charge": 0.38, "iao_charge_in_the_clean_stack": 0.27}], "distances_across_the_defect_angstrom": {"In54–In72": 3.18, "In54–In51": 4.51, "In72–In51": 4.55, "In54–In65": 4.56, "In72–In65": 4.56, "In65–In51": 5.46}, "new_bonds_angstrom": {"In54–In72": 3.18, "Al151–O227": 2.07}, "largest_move_of_a_host_atom_angstrom": {"within 5 Å": 0.67, "beyond": 0.33}, "localised_orbitals": [{"eV": 1.04, "spin": "both", "filling": 0.0, "share_on_the_near_atoms": 0.44, "largest_shares": {"In54": 0.09, "In72": 0.06, "In65": 0.04, "In87": 0.03}}, {"eV": 1.39, "spin": "both", "filling": 0.0, "share_on_the_near_atoms": 0.51, "largest_shares": {"In65": 0.2, "In72": 0.04, "As57": 0.04, "In51": 0.04}}, {"eV": 1.52, "spin": "both", "filling": 0.0, "share_on_the_near_atoms": 0.48, "largest_shares": {"In51": 0.13, "In65": 0.05, "In54": 0.05, "In72": 0.04}}], "included_correction_for_periodic_images_eV": 0.06, "near_atoms_angstrom": {"In54": [-1.42, -1.03, -1.17], "In72": [-1.39, 1.2, 1.11], "In65": [1.85, -1.93, 1.87], "In51": [1.87, 1.93, -1.98], "As80": [0.27, 2.82, 2.56], "As46": [-0.03, -2.75, -2.88], "As61": [-2.94, -2.88, 0.0], "As63": [-2.94, 3.07, -0.07], "As45": [-2.93, 0.11, -3.1], "As73": [3.16, 0.05, 2.89], "As77": [-3.04, 0.15, 3.06], "As57": [3.11, -3.02, -0.12], "As41": [3.16, 0.04, -3.14], "As48": [0.01, 3.19, -3.23], "As59": [3.27, 3.16, -0.2], "As78": [0.06, -3.28, 3.21], "In83": [1.64, 1.53, 4.43]}}, "change of HSE06's formation energy in a cell of twice the area, eV": -0.06}, {"charge": "0", "formation_energy_eV": {"HSE06": 2.99, "HISS": 3.49, "r²SCAN": 2.96}, "in_HSE06": {"net_spin_moment_mu_B": 1, "atoms": [{"atom": "In54", "bonds_angstrom": {"As61": 2.694, "As45": 2.697, "As46": 2.79, "In72": 3.159}, "bond_angles_degrees": [96.6, 96.7, 99.9, 102.6, 105.7, 150.0], "iao_charge": 0.14, "iao_charge_in_the_clean_stack": 0.26}, {"atom": "In72", "bonds_angstrom": {"As63": 2.702, "As80": 2.742, "As77": 2.803, "In54": 3.159}, "bond_angles_degrees": [99.5, 100.0, 100.9, 102.1, 104.0, 144.3], "iao_charge": 0.15, "iao_charge_in_the_clean_stack": 0.28}, {"atom": "In65", "bonds_angstrom": {"As57": 2.59, "As73": 2.591, "As78": 2.618}, "bond_angles_degrees": [112.4, 120.5, 122.7], "iao_charge": 0.38, "iao_charge_in_the_clean_stack": 0.28}, {"atom": "In51", "bonds_angstrom": {"As41": 2.666, "As48": 2.67, "As59": 2.671}, "bond_angles_degrees": [98.9, 104.9, 107.0], "iao_charge": 0.14, "iao_charge_in_the_clean_stack": 0.27}], "distances_across_the_defect_angstrom": {"In54–In72": 3.16, "In54–In51": 3.77, "In72–In51": 3.81, "In72–In65": 4.54, "In54–In65": 4.55, "In65–In51": 4.86}, "new_bonds_angstrom": {"In54–In72": 3.16, "Al151–O227": 2.07}, "largest_move_of_a_host_atom_angstrom": {"within 5 Å": 0.64, "beyond": 0.34}, "hirshfeld_spins": {"In51": 0.34, "As48": 0.07, "As41": 0.07, "In72": 0.07}, "hyperfine_couplings_MHz": [{"atom": "In51", "isotope": "In-115", "isotropic": 3263.6, "principal_values": [3170.3, 3176.6, 3443.9]}, {"atom": "In72", "isotope": "In-115", "isotropic": 502.4, "principal_values": [483.6, 494.8, 528.7]}, {"atom": "In54", "isotope": "In-115", "isotropic": 223.8, "principal_values": [207.8, 220.1, 243.5]}, {"atom": "As48", "isotope": "As-75", "isotropic": 122.4, "principal_values": [98.9, 101.9, 166.4]}], "localised_orbitals": [{"eV": 0.36, "spin": "up", "filling": 1.0, "share_on_the_near_atoms": 0.64, "largest_shares": {"In51": 0.27, "As41": 0.07, "In72": 0.06, "As48": 0.06}}, {"eV": 1.01, "spin": "down", "filling": 0.0, "share_on_the_near_atoms": 0.54, "largest_shares": {"In51": 0.22, "As48": 0.05, "In72": 0.05, "As41": 0.05}}, {"eV": 1.17, "spin": "up", "filling": 0.0, "share_on_the_near_atoms": 0.46, "largest_shares": {"In54": 0.12, "In72": 0.08, "As46": 0.04, "In65": 0.03}}, {"eV": 1.21, "spin": "down", "filling": 0.0, "share_on_the_near_atoms": 0.45, "largest_shares": {"In54": 0.1, "In72": 0.09, "As46": 0.03, "In65": 0.03}}], "included_correction_for_periodic_images_eV": 0.0, "near_atoms_angstrom": {"In54": [-1.38, -1.0, -1.2], "In72": [-1.35, 1.2, 1.06], "In51": [1.41, 1.51, -1.55], "In65": [1.86, -1.92, 1.85], "As80": [0.27, 2.83, 2.56], "As46": [-0.01, -2.75, -2.89], "As61": [-2.92, -2.86, -0.01], "As63": [-2.92, 3.07, -0.09], "As45": [-2.92, 0.13, -3.1], "As73": [3.17, 0.06, 2.88], "As77": [-3.02, 0.16, 3.05], "As57": [3.12, -3.02, -0.13], "As41": [3.1, 0.11, -3.07], "As59": [3.18, 3.07, -0.3], "As48": [0.07, 3.15, -3.18], "As78": [0.06, -3.28, 3.2], "In83": [1.64, 1.52, 4.42]}}, "change of HSE06's formation energy in a cell of twice the area, eV": 0.01, "higher_forms_without_the_electronic_search": {"HSE06": [{"eV_higher": 0.05, "net_spin_moment_mu_B": 1}], "r²SCAN": [{"eV_higher": 0.05, "net_spin_moment_mu_B": 1}]}}, {"charge": "−1", "formation_energy_eV": {"HSE06": 3.54, "HISS": 4.26, "r²SCAN": 3.25}, "in_HSE06": {"net_spin_moment_mu_B": 0, "atoms": [{"atom": "In54", "bonds_angstrom": {"As45": 2.685, "As46": 2.688, "As61": 2.857, "In51": 3.095}, "bond_angles_degrees": [95.4, 96.7, 101.7, 101.7, 106.2, 150.1], "iao_charge": 0.14, "iao_charge_in_the_clean_stack": 0.26}, {"atom": "In72", "bonds_angstrom": {"As80": 2.65, "As77": 2.707, "As63": 2.842}, "bond_angles_degrees": [98.4, 98.8, 115.4], "iao_charge": 0.2, "iao_charge_in_the_clean_stack": 0.28}, {"atom": "In65", "bonds_angstrom": {"As73": 2.689, "As78": 2.711, "As57": 2.86}, "bond_angles_degrees": [93.5, 98.0, 108.7], "iao_charge": 0.14, "iao_charge_in_the_clean_stack": 0.28}, {"atom": "In51", "bonds_angstrom": {"As41": 2.662, "As48": 2.669, "As59": 2.837, "In54": 3.095}, "bond_angles_degrees": [91.9, 95.6, 103.1, 103.6, 109.0, 150.0], "iao_charge": 0.15, "iao_charge_in_the_clean_stack": 0.27}], "distances_across_the_defect_angstrom": {"In54–In51": 3.09, "In72–In65": 3.31, "In54–In65": 3.85, "In54–In72": 3.93, "In72–In51": 4.06, "In65–In51": 4.08}, "new_bonds_angstrom": {"In51–In54": 3.09}, "largest_move_of_a_host_atom_angstrom": {"within 5 Å": 0.65, "beyond": 0.16}, "localised_orbitals": [{"eV": 0.17, "spin": "both", "filling": 1.0, "share_on_the_near_atoms": 0.65, "largest_shares": {"In65": 0.09, "In51": 0.09, "In54": 0.08, "In72": 0.06}}, {"eV": 1.22, "spin": "both", "filling": 0.0, "share_on_the_near_atoms": 0.42, "largest_shares": {"In54": 0.1, "In51": 0.1, "In53": 0.04, "In52": 0.04}}, {"eV": 1.6, "spin": "both", "filling": 0.0, "share_on_the_near_atoms": 0.63, "largest_shares": {"In72": 0.18, "In65": 0.14, "As63": 0.06, "As57": 0.06}}], "included_correction_for_periodic_images_eV": 0.04, "near_atoms_angstrom": {"In54": [-1.05, -0.97, -1.63], "In65": [1.08, -1.21, 1.56], "In72": [-1.16, 1.23, 1.62], "In51": [1.14, 1.2, -1.73], "As61": [-2.77, -2.7, -0.13], "As57": [2.87, -2.81, 0.01], "As63": [-2.8, 2.91, 0.02], "As59": [2.97, 2.91, -0.39], "As80": [0.3, 3.09, 2.8], "As73": [3.07, 0.04, 2.88], "As46": [0.06, -2.94, -3.09], "As45": [-2.96, 0.11, -3.17], "As41": [3.1, 0.05, -3.12], "As77": [-3.1, 0.12, 3.15], "As78": [0.09, -3.18, 3.15], "As48": [0.03, 3.12, -3.21], "In83": [1.69, 1.57, 4.45]}}, "change of HSE06's formation energy in a cell of twice the area, eV": 0.0, "higher_forms_without_the_electronic_search": {"HSE06": [{"eV_higher": 0.13, "net_spin_moment_mu_B": 0, "new_bonds_angstrom": {"In51–In72": 2.96, "In65–In72": 3.12, "Al151–O227": 2.15}, "broken_bonds_angstrom": {"In72–As77": 3.28}}], "r²SCAN": [{"eV_higher": 0.14, "net_spin_moment_mu_B": 0, "new_bonds_angstrom": {"In51–In72": 3.01, "In65–In72": 3.13}, "broken_bonds_angstrom": {"In72–As77": 3.16}}, {"eV_higher": 0.2, "net_spin_moment_mu_B": 0, "new_bonds_angstrom": {"In51–In65": 3.01, "In54–In72": 3.19, "Al151–O227": 2.11}, "broken_bonds_angstrom": {"In65–As78": 3.44}}]}}, {"charge": "−2", "formation_energy_eV": {"HSE06": 4.65, "HISS": 5.63, "r²SCAN": 4.11}, "in_HSE06": {"net_spin_moment_mu_B": 1, "atoms": [{"atom": "In54", "bonds_angstrom": {"As45": 2.717, "As46": 2.719, "As61": 2.806, "In51": 3.14}, "bond_angles_degrees": [96.3, 97.4, 101.5, 101.8, 102.7, 150.0], "iao_charge": 0.08, "iao_charge_in_the_clean_stack": 0.26}, {"atom": "In72", "bonds_angstrom": {"As80": 2.663, "As77": 2.747, "As63": 2.864, "In65": 3.214}, "bond_angles_degrees": [96.2, 98.1, 100.1, 101.6, 112.7, 147.2], "iao_charge": 0.19, "iao_charge_in_the_clean_stack": 0.28}, {"atom": "In65", "bonds_angstrom": {"As73": 2.703, "As78": 2.735, "As57": 2.863, "In72": 3.214}, "bond_angles_degrees": [93.4, 97.3, 99.3, 107.0, 107.3, 147.6], "iao_charge": 0.14, "iao_charge_in_the_clean_stack": 0.28}, {"atom": "In51", "bonds_angstrom": {"As41": 2.718, "As48": 2.721, "As59": 2.808, "In54": 3.14}, "bond_angles_degrees": [90.4, 94.4, 102.1, 102.4, 102.4, 156.1], "iao_charge": 0.07, "iao_charge_in_the_clean_stack": 0.27}], "distances_across_the_defect_angstrom": {"In54–In51": 3.14, "In72–In65": 3.21, "In54–In65": 3.74, "In72–In51": 3.77, "In54–In72": 3.78, "In65–In51": 3.86}, "new_bonds_angstrom": {"In51–In54": 3.14, "In65–In72": 3.21, "O186–Al255": 2.23}, "largest_move_of_a_host_atom_angstrom": {"within 5 Å": 0.61, "beyond": 0.31}, "hirshfeld_spins": {"In54": 0.15, "In51": 0.14, "In52": 0.05, "In53": 0.04}, "hyperfine_couplings_MHz": [{"atom": "In54", "isotope": "In-115", "isotropic": 2801.9, "principal_values": [2776.4, 2783.3, 2846.1]}, {"atom": "In51", "isotope": "In-115", "isotropic": 2114.8, "principal_values": [2080.4, 2097.2, 2166.8]}, {"atom": "In53", "isotope": "In-115", "isotropic": 702.9, "principal_values": [692.3, 695.3, 721.3]}, {"atom": "In52", "isotope": "In-115", "isotropic": 659.5, "principal_values": [647.2, 649.3, 681.9]}], "localised_orbitals": [{"eV": 0.35, "spin": "up", "filling": 1.0, "share_on_the_near_atoms": 0.65, "largest_shares": {"In51": 0.1, "In65": 0.09, "In54": 0.07, "In72": 0.06}}, {"eV": 0.42, "spin": "down", "filling": 1.0, "share_on_the_near_atoms": 0.65, "largest_shares": {"In51": 0.11, "In65": 0.09, "In54": 0.08, "In72": 0.06}}, {"eV": 1.04, "spin": "up", "filling": 1.0, "share_on_the_near_atoms": 0.52, "largest_shares": {"In54": 0.14, "In51": 0.12, "In52": 0.04, "In53": 0.04}}, {"eV": 1.38, "spin": "down", "filling": 0.0, "share_on_the_near_atoms": 0.4, "largest_shares": {"In54": 0.1, "In51": 0.09, "In53": 0.04, "In52": 0.03}}, {"eV": 1.68, "spin": "up", "filling": 0.0, "share_on_the_near_atoms": 0.63, "largest_shares": {"In72": 0.17, "In65": 0.14, "As63": 0.06, "As57": 0.06}}, {"eV": 1.72, "spin": "down", "filling": 0.0, "share_on_the_near_atoms": 0.63, "largest_shares": {"In72": 0.17, "In65": 0.14, "As63": 0.06, "As57": 0.06}}], "included_correction_for_periodic_images_eV": 0.14, "near_atoms_angstrom": {"In54": [-1.1, -1.02, -1.52], "In65": [1.07, -1.18, 1.52], "In72": [-1.09, 1.2, 1.54], "In51": [1.12, 1.2, -1.51], "As61": [-2.82, -2.74, -0.12], "As57": [2.87, -2.8, -0.01], "As63": [-2.8, 2.91, 0.01], "As80": [0.31, 3.09, 2.78], "As73": [3.07, 0.04, 2.87], "As59": [3.0, 2.95, -0.38], "As46": [0.03, -2.93, -3.09], "As41": [3.05, 0.09, -3.07], "As45": [-2.96, 0.08, -3.16], "As77": [-3.07, 0.13, 3.12], "As48": [0.07, 3.09, -3.17], "As78": [0.09, -3.16, 3.13], "In83": [1.69, 1.57, 4.45]}}, "change of HSE06's formation energy in a cell of twice the area, eV": 0.07, "higher_forms_without_the_electronic_search": {"HSE06": [{"eV_higher": 0.04, "net_spin_moment_mu_B": 1, "new_bonds_angstrom": {"In51–In72": 2.89, "In54–In72": 3.17, "In65–In72": 3.08, "Al151–O227": 2.1}, "broken_bonds_angstrom": {"As63–In72": 3.06, "In72–As77": 3.47, "In88–O227": 2.69}}], "r²SCAN": [{"eV_higher": 0.13, "net_spin_moment_mu_B": 1, "new_bonds_angstrom": {"In54–In72": 3.06, "Al151–O227": 2.1}, "broken_bonds_angstrom": {"In88–O227": 2.69}}]}}, {"charge": "−3", "formation_energy_eV": {"HSE06": 5.71, "HISS": 6.76, "r²SCAN": 4.95}, "in_HSE06": {"net_spin_moment_mu_B": 0, "atoms": [{"atom": "In54", "bonds_angstrom": {"As61": 2.672, "As45": 2.689, "As46": 2.788, "In72": 2.889}, "bond_angles_degrees": [98.7, 100.1, 109.5, 110.3, 116.5, 120.1], "iao_charge": 0.12, "iao_charge_in_the_clean_stack": 0.26}, {"atom": "In72", "bonds_angstrom": {"In51": 2.818, "In65": 2.841, "As80": 2.873, "In54": 2.889}, "bond_angles_degrees": [90.0, 93.7, 97.7, 101.4, 102.3, 161.1], "iao_charge": -0.06, "iao_charge_in_the_clean_stack": 0.28}, {"atom": "In65", "bonds_angstrom": {"As73": 2.662, "As78": 2.689, "As57": 2.731, "In72": 2.841}, "bond_angles_degrees": [99.1, 100.1, 106.8, 114.7, 115.9, 119.2], "iao_charge": 0.13, "iao_charge_in_the_clean_stack": 0.28}, {"atom": "In51", "bonds_angstrom": {"As59": 2.648, "As48": 2.684, "As41": 2.685, "In72": 2.818}, "bond_angles_degrees": [99.5, 105.3, 105.6, 108.4, 111.6, 125.0], "iao_charge": 0.11, "iao_charge_in_the_clean_stack": 0.27}, {"atom": "As63", "bonds_angstrom": {"In55": 2.613, "In56": 2.628, "In71": 2.651}, "bond_angles_degrees": [101.1, 101.9, 103.5], "iao_charge": -0.29, "iao_charge_in_the_clean_stack": -0.26}, {"atom": "As77", "bonds_angstrom": {"In86": 2.609, "In69": 2.649, "In87": 2.669}, "bond_angles_degrees": [90.2, 101.2, 112.2], "iao_charge": -0.28, "iao_charge_in_the_clean_stack": -0.25}, {"atom": "In88", "bonds_angstrom": {"H100": 1.776, "O91": 2.245, "As79": 2.619, "As80": 2.622}, "bond_angles_degrees": [96.3, 97.2, 99.6, 116.6, 118.6, 128.5], "iao_charge": 0.58, "iao_charge_in_the_clean_stack": 0.64}, {"atom": "O227", "bonds_angstrom": {"Al188": 1.732, "Al200": 1.801, "Al151": 2.088}, "bond_angles_degrees": [88.6, 92.6, 131.6], "iao_charge": -0.92, "iao_charge_in_the_clean_stack": -0.91}], "distances_across_the_defect_angstrom": {"In72–In51": 2.82, "In72–In65": 2.84, "In54–In72": 2.89, "In54–In51": 4.04, "In54–In65": 4.18, "In65–In51": 4.41}, "new_bonds_angstrom": {"In51–In72": 2.82, "In54–In72": 2.89, "In65–In72": 2.84, "Al151–O227": 2.09, "O186–Al255": 2.22}, "broken_bonds_angstrom": {"As63–In72": 3.5, "In72–As77": 3.66, "In88–O227": 2.77}, "largest_move_of_a_host_atom_angstrom": {"within 5 Å": 1.86, "beyond": 0.44}, "localised_orbitals": [{"eV": 0.54, "spin": "both", "filling": 1.0, "share_on_the_near_atoms": 0.67, "largest_shares": {"In51": 0.16, "In72": 0.15, "In65": 0.07, "As48": 0.06}}, {"eV": 0.86, "spin": "both", "filling": 1.0, "share_on_the_near_atoms": 0.66, "largest_shares": {"In54": 0.15, "In72": 0.12, "In65": 0.07, "As45": 0.05}}], "included_correction_for_periodic_images_eV": 0.38, "near_atoms_angstrom": {"In72": [-0.2, 0.64, 0.59], "In54": [-1.54, -1.08, -1.31], "In65": [1.38, -1.46, 1.66], "In51": [1.44, 1.64, -1.47], "As80": [0.26, 2.73, 2.5], "As63": [-2.8, 2.92, 0.03], "As46": [-0.05, -2.8, -2.93], "As61": [-2.98, -2.91, 0.0], "As57": [2.99, -2.9, -0.02], "As77": [-2.92, 0.22, 3.0], "As41": [3.05, 0.15, -3.02], "As73": [3.22, -0.01, 2.92], "As45": [-3.05, 0.13, -3.17], "As48": [0.05, 3.19, -3.17], "As59": [3.26, 3.14, -0.27], "As78": [0.09, -3.24, 3.21], "In83": [1.69, 1.51, 4.38], "In69": [-4.48, -1.44, 1.63], "In86": [-1.86, -1.81, 4.25], "In55": [-4.47, 1.69, -1.56], "In56": [-1.56, 4.6, -1.57], "In88": [-1.2, 4.46, 3.81], "H100": [-2.3, 3.27, 4.55], "In71": [-4.44, 4.53, 1.35], "In87": [-4.73, 1.49, 4.5], "As79": [-2.97, -6.07, 2.86], "O91": [0.44, 5.34, 5.06], "Al200": [-2.55, 3.57, 6.48], "Al151": [-0.01, 4.78, 6.67], "O227": [-2.01, 5.28, 6.33], "Al188": [-1.85, -5.67, 7.49]}}, "change of HSE06's formation energy in a cell of twice the area, eV": 0.06, "higher_forms_without_the_electronic_search": {"HSE06": [{"eV_higher": 0.17, "net_spin_moment_mu_B": 0, "new_bonds_angstrom": {"In51–In54": 3.21, "In51–In72": 3.22, "In65–In72": 3.16, "O186–Al255": 2.24}}], "r²SCAN": [{"eV_higher": 0.13, "net_spin_moment_mu_B": 0, "new_bonds_angstrom": {"In51–In54": 3.19, "In51–In72": 3.25, "In65–In72": 3.17, "O186–Al255": 2.23}}]}}], "to_add_to_HSE06's_formation_energies_eV": {"with As from InAs that is in equilibrium with the element In": -0.72}, "charges_tried_and_not_held": {"HSE06": {"+2": "the charge or a change of bonds went elsewhere in the stack", "−4": "an electron lay in the stack's own empty states, wholly or in part"}, "r²SCAN": {"+3": "the charge or a change of bonds went elsewhere in the stack", "+2": "the charge or a change of bonds went elsewhere in the stack"}}, "agreement_of_the_functionals": {"formation_energies_of_one_sign": "5 of 5"}, "run_times": ["r²SCAN relaxation in our DFT code, 32 runs (255 to 256 atoms): 126 to 2,850 s each on 16 vCPUs (AMD EPYC, AMD EPYC 9755, Intel Xeon, Intel Xeon 6975P-C, Intel Xeon Platinum 8259CL, Intel Xeon Platinum 8488C).", "search of the defect's forms with the learned potential PET-MAD, 2 runs (255 atoms): 148 to 181 s each on 16 vCPUs (Intel Xeon).", "r²SCAN single point with a search for lower states in our DFT code (256 atoms): 169 s on 32 vCPUs (Intel Xeon).", "r²SCAN rough single points on the proposed forms in our DFT code, 6 runs (255 atoms): 127 to 280 s each on 16 vCPUs (AMD EPYC, AMD EPYC 9755, Intel Xeon, Intel Xeon 6975P-C, Intel Xeon Platinum 8488C).", "relaxations with a learned potential, and not DFT, 10 runs (255 atoms): 8 to 13 s each on one shared H100.", "r²SCAN relaxation in our DFT code, 32 runs (255 to 256 atoms): 14 to 39 s each on one H100.", "r²SCAN single point with a search for lower states in our DFT code, 5 runs (255 atoms): 15 to 18 s each on one H100.", "HSE06 relaxation in our DFT code, 18 runs (255 to 511 atoms): 21 to 143 s each on one H100.", "HSE06 single point with a search for lower states in our DFT code (256 atoms): 52 s on one H200.", "HSE06 single point with a search for lower states in our DFT code, 13 runs (255 atoms): 48 to 61 s each on one H100.", "HISS single point with a search for lower states in our DFT code, 5 runs (255 atoms): 63 to 66 s each on one H100.", "HISS single point with a search for lower states in our DFT code (256 atoms): 79 s on one H200.", "TASK single point with a search for lower states in our DFT code, 5 runs (255 atoms): 17 to 20 s each on one H100.", "TASK single point with a search for lower states in our DFT code (256 atoms): 122 s on 32 vCPUs (AMD EPYC).", "HSE06 relaxation in our DFT code (512 atoms): 60 s on one H200."]}